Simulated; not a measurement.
{"series": "Interstitials at the Lomer edge dislocation in Si", "what_changes": "the defect", "about": "These values are gathered from the members' own records, and the series may have further members that aren't given here. A pair of members is compared in the methods that have both. The methods disagree on it if two put it in opposite orders, each by more than any stated margin, and it's otherwise too close to tell if one is within that margin. Signs are counted likewise. A percentage is null where the mean size is within the margin. Agreement between methods doesn't show that they're right.", "quantities": [{"quantity": "the binding energy at the best place found, with the Fermi level at mid-gap unless a note says otherwise, in eV (positive for attraction)", "methods_and_checks": ["Plane-wave PAW DFT, on periodic arrays of dislocations 1 to 4 nm apart. r²SCAN relaxed the structures, and the other methods are single points. This kind of calculation missed its small check against measurements. In Si, r²SCAN binds neutral O 44% and neutral B 90% more strongly than measured, and neutral Au 53% more weakly, though measurements average over sites. A weaker check of sites, mostly against images of nitride alloys, passed with 9 of 10: in eight cases in GaN, AlN and diamond (four from one experiment) r²SCAN puts the solute on the observed side of the core, as its size alone would, and in GaN it picks the dislocation that gathers more Al, but not the one that gathers more Mg. Binding energies in other hosts, and the charge levels, are unchecked."], "members": [{"member": "H", "note": "Its charge is 0 at the core and +1 in the perfect crystal. Its record lists doubts.", "r²SCAN": 0.83, "HSE06": 0.73, "dielectric-dependent r²SCAN hybrid": 0.83}, {"member": "He", "note": "Its record lists doubts.", "r²SCAN": 0.7, "HSE06": 0.66, "dielectric-dependent r²SCAN hybrid": 0.69}, {"member": "Li", "note": "Its charge is +1 at the core and +1 in the perfect crystal. Its record lists doubts."}, {"member": "Be", "note": "Its charge is 0 at the core and +1 in the perfect crystal. Its record lists doubts."}, {"member": "C", "note": "Its record lists other doubts."}, {"member": "N", "note": "Its charge is −1 at the core and 0 in the perfect crystal. Its record lists doubts.", "r²SCAN": 1.88, "dielectric-dependent r²SCAN hybrid": 1.88}, {"member": "O", "note": "Its record lists doubts.", "r²SCAN": 1.5, "HSE06": 1.53, "dielectric-dependent r²SCAN hybrid": 1.53}, {"member": "F", "note": "Its charge is +1 at the core and +1 in the perfect crystal. Its record lists doubts.", "r²SCAN": 1.16, "HSE06": 1.19, "dielectric-dependent r²SCAN hybrid": 1.18}, {"member": "Na", "note": "Its charge is +1 at the core and +1 in the perfect crystal. Its record lists doubts.", "r²SCAN": 1.67, "HSE06": 1.63, "dielectric-dependent r²SCAN hybrid": 1.66}, {"member": "Mg", "note": "Its charge is +1 at the core and +2 in the perfect crystal. Its record lists doubts.", "r²SCAN": 1.07, "dielectric-dependent r²SCAN hybrid": 1.0}, {"member": "Al", "note": "Its charge is −1 at the core and +1 in the perfect crystal. Its record lists doubts."}, {"member": "Si", "note": "Its charge is 0 at the core and +2 in the perfect crystal. Its record lists doubts.", "r²SCAN": 2.0, "HSE06": 2.0, "dielectric-dependent r²SCAN hybrid": 2.08}, {"member": "S", "note": "Its record lists doubts.", "r²SCAN": 2.86, "HSE06": 2.8, "dielectric-dependent r²SCAN hybrid": 2.92}, {"member": "Cl", "note": "Its charge is +1 at the core and +1 in the perfect crystal. Its record lists doubts.", "r²SCAN": 2.63, "HSE06": 2.59, "dielectric-dependent r²SCAN hybrid": 2.68}, {"member": "Ar", "note": "Its record lists doubts.", "r²SCAN": 3.9, "HSE06": 3.77, "dielectric-dependent r²SCAN hybrid": 3.93}, {"member": "K", "note": "Its charge is +1 at the core and +1 in the perfect crystal. Its record lists doubts.", "r²SCAN": 3.63, "HSE06": 3.51, "dielectric-dependent r²SCAN hybrid": 3.64}, {"member": "Ca", "note": "Its charge is +2 at the core and +2 in the perfect crystal. Its record lists doubts.", "r²SCAN": 2.53, "HSE06": 2.45, "dielectric-dependent r²SCAN hybrid": 2.53}, {"member": "Ti", "note": "Its charge is +1 at the core and +1 in the perfect crystal. The main value in HSE06 and the dielectric-dependent r²SCAN hybrid is for another structure at the core, which was relaxed with 3 μB, while r²SCAN's has 1. Its record lists other doubts."}, {"member": "V", "note": "Its charge is 0 at the core and +1 in the perfect crystal. Its record lists doubts.", "r²SCAN": 0.4, "dielectric-dependent r²SCAN hybrid": 0.39}, {"member": "Mn", "note": "Its charge is 0 at the core and +1 in the perfect crystal. Its record lists doubts.", "r²SCAN": 0.58, "HSE06": 0.64, "dielectric-dependent r²SCAN hybrid": 0.68}, {"member": "Fe", "note": "Its charge is +1 at the core and +1 in the perfect crystal. Its record lists doubts.", "r²SCAN": 0.3, "HSE06": 0.2, "dielectric-dependent r²SCAN hybrid": 0.24}, {"member": "Co", "note": "Its charge is +1 at the core and +1 in the perfect crystal. Its record lists doubts.", "r²SCAN": 0.3, "HSE06": 0.21, "dielectric-dependent r²SCAN hybrid": 0.25}, {"member": "Ni", "note": "Its record lists doubts."}, {"member": "Cu", "note": "Its charge is +1 at the core and +1 in the perfect crystal. Its record lists doubts."}, {"member": "Zn", "note": "Its charge is 0 at the core and +1 in the perfect crystal. Its record lists doubts.", "r²SCAN": 1.29, "HSE06": 1.32, "dielectric-dependent r²SCAN hybrid": 1.27}, {"member": "Ga", "note": "Its charge is +1 at the core and +1 in the perfect crystal. Its record lists doubts.", "r²SCAN": 1.37, "HSE06": 1.49, "dielectric-dependent r²SCAN hybrid": 1.4}, {"member": "Ge", "note": "Its charge is 0 at the core and +2 in the perfect crystal. Its record lists doubts.", "r²SCAN": 2.38, "HSE06": 2.38, "dielectric-dependent r²SCAN hybrid": 2.46}, {"member": "As", "note": "Its charge is −1 at the core and 0 in the perfect crystal. Its record lists doubts.", "r²SCAN": 3.23, "HSE06": 3.1, "dielectric-dependent r²SCAN hybrid": 3.26}, {"member": "Zr", "note": "Its charge is 0 at the core and +1 in the perfect crystal. Its record lists doubts.", "r²SCAN": 1.88, "HSE06": 1.74, "dielectric-dependent r²SCAN hybrid": 1.86}, {"member": "Ru", "note": "Its record lists other doubts."}, {"member": "Pd", "note": "Its record lists doubts.", "HSE06": 0.92}, {"member": "Ag", "note": "Its charge is +1 at the core and +1 in the perfect crystal. Its record lists doubts.", "r²SCAN": 1.28, "HSE06": 1.27, "dielectric-dependent r²SCAN hybrid": 1.28}, {"member": "La", "note": "Its charge is +1 at the core and +1 in the perfect crystal. Its record lists doubts.", "r²SCAN": 3.97, "HSE06": 3.95, "dielectric-dependent r²SCAN hybrid": 4.11}, {"member": "Hf", "note": "Its charge is 0 at the core and +1 in the perfect crystal. Its record lists doubts.", "r²SCAN": 1.65, "HSE06": 1.64, "dielectric-dependent r²SCAN hybrid": 1.67}, {"member": "Pt", "note": "Its record lists doubts.", "r²SCAN": 1.49, "dielectric-dependent r²SCAN hybrid": 1.5}, {"member": "Au", "note": "Its charge is 0 at the core and +1 in the perfect crystal. Its record lists doubts.", "r²SCAN": 1.92, "HSE06": 1.83, "dielectric-dependent r²SCAN hybrid": 1.91}]}]}